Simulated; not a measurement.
{"formula": "BaBAsO5", "space_group": "P3_121", "property": "surface energy and band edges", "of": {"face": "(2 1 -3 0)", "terminations": ["O (out of BaAsO), with O at 0.36 Å, BaAs (out of Ba2BAs2O) at 1.02 Å, O at 1.87 Å, O (out of BO2) at 2.21 Å, O (out of BaAsO) at 2.40 Å, O at 2.76 Å, BaBAs (out of Ba2BAs2O) at 3.40 Å, BO (out of BO2) at 3.59 Å, 2 O at 3.74 Å, O at 4.04 Å, O at 4.16 Å, O at 4.26 Å, O at 4.35 Å, BO (out of BO2) at 4.57 Å and BaAsO at 4.78 Å beneath it as cut", "O (out of BO2), with O (out of BO2) at 1.04 Å, BaAsO (out of Ba2BAs2O) at 1.28 Å, O at 1.45 Å, O at 1.70 Å, BaAs (out of BaAsO) at 2.22 Å, BO (out of BO2) at 2.43 Å, O at 2.65 Å, O at 2.85 Å, O at 2.96 Å, 2 O at 3.27 Å, BO2 at 3.42 Å, BaBAsO (out of Ba2BAs2O) at 3.66 Å, O at 3.84 Å, O at 4.10 Å, BaAs (out of BaAsO) at 4.62 Å and BO2 at 4.82 Å beneath it as cut"]}, "method": {"name": "r²SCAN on a slab, with HSE06 for the band edges that are marked so", "program": "dft", "known_error": "In our tests on ten faces, ionisation energies were on average 0.4 eV off in HSE06 and 0.8 in r²SCAN, and up to 1.1 and 1.7 too low (MgO), and seven faces' affinities 0.3 and 0.4 eV off on average, and up to 0.9 and 1.2; the surface energy is untested."}, "notes": ["The band edges are the crystal's own, and leave out the face's states in the gap, which either side may hold.", "The cut isn't flat, but goes round some atoms.", "The cut breaks 17.4 Ba–O (2.65 to 2.98 Å) bonds per nm², for the two new faces together.", "The slab's two sides differ, so its energy and stress are their means, and any pair of numbers is in the order of the terminations.", "The slab is bare and stoichiometric. A learned potential (PET-OMat) chose its cut and starting positions, from which r²SCAN relaxed it, with its middle held. A reconstruction may have been missed.", "The remaining notes are on the crystal's structure and ground state.", "The gap in r²SCAN is typically 20 to 30% too narrow, by our tests."], "caution": "Some of these results are doubtful; see the notes after them.", "structure": {"cell": {"a": 7.32, "c": 7.122}, "sites": [["Ba", "3a", 0.3905, 0, "1/3"], ["B", "3a", 0.9037, 0, "1/3"], ["As", "3b", 0.3951, 0, "5/6"], ["O", "3b", 0.9715, 0, "5/6"], ["O", "6c", 0.1438, 0.3225, 0.023], ["O", "6c", 0.1508, 0.5845, 0.3151]], "relaxed_in": "r²SCAN", "starting_structure": "a measured one from the Crystallography Open Database", "slab": {"atoms": 192, "thickness_A": 19.2, "surface_cell": {"a": 7.12, "b": 19.37, "gamma": 90.0}}}, "values": {"mean_surface_energy_J_per_m2": 0.61, "ionisation_energy_eV": [7.17, 7.27], "electron_affinity_eV": [2.59, 2.69], "ionisation_energy_hse06_eV": [8.04, 8.14], "electron_affinity_hse06_eV": [2.22, 2.32], "filled_surface_states_above_valence_top_eV": 0.34, "mean_tensile_surface_stress_averaged_over_directions_N_per_m": 0.9, "outer_atoms_move_out_from_slab_middle_A": [{"O": -0.06}, {"O": -0.13}]}, "ground_state": {"method": "r²SCAN", "program": "dft", "energy_above_hull_meV_per_atom": 0, "magnetic_order": "none"}, "notes_on_the_results": {"notes": ["Another cut of this face, which the learned potential puts about as low or lower, wasn't calculated to the end or failed a check.", "The remaining notes are on the crystal's structure and ground state.", "The crystal's relaxation began in space group P3_1 with 24 atoms in the primitive cell, and ended within 0.03 Å of the higher symmetry of space group P3_121."]}, "run_times": {"this_property": ["The learned potential PET-OMat, first guess at the structure, which DFT may not use (24 atoms): 9 s on 4 vCPUs (AMD EPYC).", "The learned potential PET-OMat, screening and relaxations of candidate slabs, 3 runs (at most 128 atoms): from 2.2 min (1 face) to 9.8 min (12 faces) on 16 vCPUs, summing to 16 min.", "r²SCAN relaxation in a fixed cell, 5 runs (cell with vacuum): from 44 s (48 atoms, 9 k-points, 7 steps) to 3.0 min (192 atoms, 3 k-points, 6 steps) on 16 vCPUs (AMD EPYC), summing to 9.1 min.", "r²SCAN relaxation in a fixed cell (72 atoms, 9 k-points, cell with vacuum, 6 steps): 6 s on one H100 GPU.", "r²SCAN single point, 12 runs (cell with vacuum): from 16 s (48 atoms, 9 k-points) to 12 min (192 atoms, 24 k-points) on 16 vCPUs, summing to 41 min.", "r²SCAN single point, 5 runs: from 18 s (24 atoms, 36 k-points) to 7.7 min (24 atoms, 720 k-points) on 4 vCPUs, summing to 9.8 min.", "r²SCAN single point, 3 runs: from 4 s (72 atoms, 9 k-points, cell with vacuum) to 7 s (24 atoms, 672 k-points) on one H100 GPU, summing to 17 s.", "r²SCAN single point with band energies, 3 runs (cell with vacuum): from 1.8 min (72 atoms, 9 k-points, bands at 20 k-points) to 9.4 min (192 atoms, 6 k-points, bands at 11 k-points) on 16 vCPUs (AMD EPYC), summing to 15 min.", "r²SCAN single point with band energies, 2 runs (24 atoms, bands at 1 k-point): 9 s (3×3×3 k-mesh) and 10 s (18 k-points) on 4 vCPUs.", "HSE06 single point with band energies (24 atoms, 18 k-points, bands at 2 k-points): 34 s on 16 vCPUs (AMD EPYC).", "HSE06 single point, 2 runs (cell with vacuum): 8.9 min (48 atoms, 4 k-points) and 14 min (72 atoms, 2 k-points) on 16 vCPUs (AMD EPYC).", "HSE06 single point (120 atoms, 2 k-points, cell with vacuum): 24 min on 32 vCPUs (AMD EPYC).", "Together these used 42 vCPU-hours and 23 s of an H100.", "These runs were for 5 cuts of its faces together."]}}